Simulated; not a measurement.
{"formula": "YSi2", "space_group": "I4_1/amd", "property": "barrier to an atom's migration", "of": {"atom": "Si", "mechanism": "vacancy", "path": "the easiest"}, "method": {"name": "r²SCAN in a supercell, on paths from nudged elastic bands in the learned potential PET-MAD", "program": "The DFT code, with UPET 0.3.1 and ASE 3.30 for the paths", "known_error": "For vacancies in eight pure metals in our tests, plain r²SCAN missed measured barriers by 0.12 eV on average."}, "notes": ["The barrier is the least energy, above the lowest form of one isolated vacancy, at which the hops that were found join into an endless path. The energy to make the vacancy, its binding to other defects, and zero-point motion are left out.", "The supercell has 54 atoms and repeats every 11.1 Å, with the crystal's lattice held. The vacancy is neutral, since the crystal is a metal.", "The potential's own values, the hops' lengths and the size corrections come from structures that the learned potential PET-MAD relaxed and DFT didn't. The potential was trained on r²SCAN.", "Only hops between Si's own sites were tried, though in an alloy a path through another element's may be lower.", "Each energy has its own size correction, for the strain between the defect and its periodic copies, which the potential finds in a cell of 324 atoms.", "The limiting hop is that of DFT's path, and needn't be the one that sets the potential's own barrier.", "Fixed settings of the search for hops, unless a run says otherwise: BFGS relaxes the defect's forms to 0.015 eV/Å or for 150 steps, whichever comes first. A band starts with 5 to 9 images between its ends, and has springs of 1 eV/Å² and the improved tangent. FIRE moves it to 0.3 eV/Å or for 25 steps, and then, with its top image climbing and looser limits for the others, to 0.04 eV/Å or for 80 steps. A band that passes a resting place is split there. A top image that hasn't settled is then moved on its own, by BFGS. A hop is given up if its ends relax to other places, if over 0.12 eV/Å is left on its top image, or if an atom jumps over 2.2 Å between images. In a larger cell BFGS relaxes each form and saddle to 0.01 eV/Å or for 110 steps, with a saddle kept from moving along its band. Any band still running 120 minutes into the search is stopped, and so is any relaxation at 180 minutes.", "Fixed settings of DFT's correction of a hop: it takes up to 10 quasi-Newton steps, which start from the potential's force constants and move no atom over 0.2 Å. They end once the next is predicted to change the energy by under 0.02 eV, or 0.06 after the last that is allowed, and that change is added. A saddle whose first forces reach 0.15 eV/Å (rms) is also tested by a step off it, if any step is left."], "caution": "The crystal's structure or ground state is in some doubt; see the notes after the results.", "structure": {"origin_choice": 2, "cell": {"a": 4.01, "c": 14.324}, "sites": [["Y", "4a", 0, 0.75, 0.125], ["Si", "8e", 0, 0.25, 0.2922]], "relaxed_in": "r²SCAN", "starting_structure": "a calculated one from the Materials Project"}, "values": {"barrier_eV": 0.1, "path_crosses_the_crystal": "along a, or along a like direction in a separate row", "hops_calculated_in_DFT": [{"between": "the plain vacancy and the plain vacancy", "length_Å": 2.34, "direction": "in the ac plane", "saddle_above_the_lowest_form_eV": 0.1}, {"between": "the plain vacancy and the split vacancy", "atoms_move_by_Å": [2.34, 1.19], "saddle_above_the_lowest_form_eV": 0.11}], "energy_above_the_lowest_form_eV": {"the plain vacancy": 0.0, "the split vacancy": 0.1}, "neighbours_of_the_moving_atom": {"at_the_limiting_saddle": "4 Si at 2.67 to 2.79 Å and 4 Y at 2.94 Å", "nearest_other_atom_there": "Y at 4.07 Å", "nearest_Si_there_had_they_not_moved": "3.06 to 3.15 Å", "nearest_Si_when_it_is_on_its_lattice_site": "3 at 2.34 to 2.37 Å"}, "size_correction_in_the_barrier_eV": -0.01, "by_the_learned_potential_alone": {"barrier_eV": 0.02, "energies_along_the_limiting_hop_without_size_correction_eV": [0.0, 0.02, 0.04, 0.05, 0.04, 0.02, 0.0], "limiting_hop_bows_by_Å": 0.0}}, "ground_state": {"method": "r²SCAN", "program": "dft", "energy_above_hull_meV_per_atom": 78, "magnetic_order": "none"}, "notes_on_the_results": {"notes": ["As the potential relaxes it, without DFT, the vacancy is split, with one Si between two empty sites that lie 2.37 Å apart (that Si has 4 Si at 2.72 Å and 4 Y at 2.92 Å). It is 0.01 eV higher on a single site.", "On the potential's vacancy and saddle, r²SCAN found forces of 0.10 eV/Å (rms). Relaxing them in r²SCAN moved atoms by up to 0.15 Å. That took 1 step for the vacancy and 2 steps for the saddle.", "By the potential alone, on structures that it relaxed and with its size corrections, joining hops into one network in the ab plane takes no more than its own easiest path.", "Joining hops into one network in all three directions takes 0.13 eV, by a calculation that rests partly on structures which only the potential relaxed.", "In the supercell the potential has 0.06 eV for the saddle that limits its own easiest path, and on the same structures, with no atom moved, a second potential, PET-OMat, has −0.11 eV.", "The search follows a limited number of forms and hops, and can miss a lower path. Of 4 candidate hops, all were followed to a saddle, and 1 of those proved to be several hops in a row.", "The remaining notes are on the crystal's structure and ground state.", "Learned potentials relaxed some other structures of this formula and put them higher, and DFT didn't calculate them, so one may still be lower."]}, "run_times": {"this_property": ["The learned potential PET-MAD, relaxations and nudged elastic bands for a vacancy's hops (53 atoms, at least 4 paths, minima and saddles relaxed again with 323 atoms): 94 s on 16 vCPUs (Intel Xeon).", "The learned potential PET-MAD, finite-difference Hessian to precondition DFT's steps, 4 runs (53 atoms): 29 to 34 s each on 4 vCPUs (AMD EPYC), summing to 2.1 min.", "r²SCAN single point, 9 runs (53 atoms, 75 k-points): 24 to 64 s each on 16 vCPUs, summing to 7.2 min.", "Together these used 2.5 vCPU-hours."]}}